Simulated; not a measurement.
{"formula": "In3Ga", "space_group": "Fm-3m", "property": "optical response and colour of a metal", "method": {"name": "r²SCAN", "program": "dft", "known_error": "In our tests on 21 metals, its reflectance near 633 nm missed the measured one by 4 percentage points in the median, but by 19 to 28 in copper, TiN and AuAl₂, and in an earlier test by 38 in VN."}, "notes": ["The spectrum is that of independent particles, without local fields or spin–orbit coupling. The free electrons' damping isn't calculated, but taken as 0.1 eV. The transitions between bands are smeared by 0.1 eV, and their lifetimes, which would smooth peaks and dips, are left out.", "A reflectance is a flat surface's at normal incidence, and the colour is that of its mirror reflection in daylight. They and ε are means over polarisations. The film is free-standing and has that mean ε, and the sunlight is AM1.5G. The sphere is far smaller than the wavelength, and a value for a range is a mean over photon energy.", "The lowest plasmon is taken as the first energy at which ε₁ rises through zero with an ε₂ under 2, or under 5 if that zero is sharp. The strongest peak of energy loss can lie far higher. Over 8 eV ε₁ often grazes zero, so the plasmon can be many eV wide, and another zero could have counted. Its energy hasn't been tested against measurement."], "structure": {"cell": {"a": 7.326}, "sites": [["In", "4a", 0, 0, 0], ["In", "8c", 0.25, 0.25, 0.25], ["Ga", "4b", 0.5, 0.5, 0.5]], "relaxed_in": "r²SCAN", "starting_structure": "a calculated one from the Alexandria database"}, "values": {"unscreened_plasma_energy_of_free_electrons_eV": 9.83, "lowest_plasmon_eV": 11.45, "interband_onset_eV": null, "reflectance_percent": {"450 nm": 93, "550 nm": 93, "633 nm": 93, "650 nm": 93}, "permittivity_at_633_nm": {"ε1": -48, "ε2": 13}, "interband_ε2": {"0.5 eV": 82, "0.75 eV": 39, "1 eV": 67, "1.25 eV": 68, "1.5 eV": 34, "2 eV": 11, "3 eV": 2.9, "5 eV": 0.73}, "plasmonic_quality_−ε1/ε2_at_633_nm": 3.7, "colour_CIELAB": {"L*": 97, "a*": 0, "b*": 0, "C*": 0}, "sunlight_absorbed_by_an_opaque_piece_percent": 8, "daylight_through_a_10_nm_film_percent": 13, "absorption_of_a_small_sphere_in_water_um2_per_um3": {"400 to 700 nm": 2.4, "700 to 1350 nm": 0.8}, "mean_interband_ε2_from_800_to_2500_nm": 55}, "ground_state": {"method": "r²SCAN", "program": "dft", "energy_above_hull_meV_per_atom": 103, "magnetic_order": "none"}, "notes_on_the_results": {"notes": ["With the transitions between bands, the lowest plasmon lies at 11.45 eV, where the mean ε₁ rises through zero and ε₂, with the free electrons' part, is 0.10.", "Up to 8 eV, the mean ε₂ of the transitions between bands has a local peak of 76 at 1.1 eV. It is already over 1 at 0.3 eV, the lowest energy that is looked at, so no onset is given. But it falls under 1 higher up. Counting only energies below 5 eV, it stays there longest from 4.49 eV, and that stretch lasts up to 20 eV, as far as is looked. A clear window, in which it stays under 1 just above the plasmon, is looked for only where the plasmon lies under 5 eV.", "The absorption of a small sphere of it in water has no strong, clear peak between 0.5 and 5 eV, but rises to 57 μm² per μm³ by 5 eV. The sphere's plasmon needs ε₁ near −3.5 and a small ε₂.", "The remaining notes are on the crystal's structure and ground state.", "Another structure of this formula, one built by analogy with a form of TlIn₃, in space group P4/mmm, lies 28 meV per atom below the crystal."]}, "run_times": {"this_property": ["r²SCAN single point with independent-particle optics (4 atoms, 9×9×9 k-mesh, 56 bands, k·p interpolation between the k-points): 33 s on 4 vCPUs (Intel Xeon)."]}}